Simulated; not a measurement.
{"formula": "Ti7Zn3", "space_group": "C2/m", "property": "Bader charges", "method": {"name": "r²SCAN, with Bader's analysis of the density", "program": "our DFT code", "known_error": "In our tests on over 100 crystals, our DFT code's and VASP's mean charges of an element differed by 0.01 e in the median, and by about 0.3 e at most, in perchlorates, where our DFT code's match a calculation with all the electrons."}, "notes": ["Sites are numbered by element in the order of the structure's list, and are given only where an element's atoms differ by 0.05 e or more.", "A Bader charge is not an oxidation state: in a salt it's usually smaller, and in an alloy it also counts how the atoms share the space.", "Our own script averages the atoms' charges, and gives any maximum of the density on a bond between two like atoms of a non-metal or metalloid to those atoms.", "Electrons between the atoms, as in an electride, count as an atom's unless the density has a maximum there.", "The remaining notes are on the crystal's structure and ground state.", "r²SCAN can give a metal moments that are too large, or that the real one lacks, and can choose the wrong order."], "structure": {"cell": {"a": 14.331, "b": 4.004, "c": 5.666, "beta": 98.29}, "sites": [["Ti", "2a", 0, 0, 0], ["Ti", "4i", 0.2008, 0, 0.5859], ["Ti", "4i", 0.3985, 0, 0.2141], ["Ti", "4i", 0.4035, 0, 0.7154], ["Zn", "2c", 0, 0, 0.5], ["Zn", "4i", 0.2016, 0, 0.0881]], "relaxed_in": "r²SCAN", "starting_structure": "a calculated one from the Alexandria database"}, "values": {"mean_charges_e": {"Ti": 0.55, "Zn": -1.29}, "charges_of_unlike_sites_e": {"Ti1": 0.57, "Ti2": 0.57, "Ti3": 0.6, "Ti4": 0.48, "Zn1": -1.58, "Zn2": -1.15}, "mean_basin_volumes_Å3": {"Ti": 14.3, "Zn": 20.4}}, "ground_state": {"method": "r²SCAN", "program": "our DFT code", "energy_above_hull_meV_per_atom": 38, "magnetic_order": "antiferromagnetic"}, "run_times": {"this_property": ["Our DFT code, r²SCAN single point with Bader charges (20 atoms, 324 k-points, spin-polarised): 4.1 min on 16 vCPUs (AMD EPYC)."]}}